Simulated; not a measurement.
{"film": "amorphous InGaZnO₄ of low density (5.24 g/cm³)", "defect": "an oxygen vacancy", "method": "Plane-wave PAW DFT in VASP 6.6.1, with the potentials In_d, Ga_d_GW, Zn, O and H, at 450 eV, in a periodic amorphous cell of about 72 metal atoms, made self-consistent at the one k-point (¼, ¼, ¼). Each run begins with a rough one in PBEsol, which in a charged cell gives a BRMIX warning, as it starts from neutral atoms. Every run is a single point at a structure that r²SCAN relaxed in our DFT code, in a cell that a learned potential had quenched. A defect's structure is a minimum from a search about one site. It needn't be the lowest there, nor its charge the stable one. The cell has one defect for about 100 O, and a uniform background cancels any charge. Its O are matched to the perfect film's by the least movement, which also names any vacant site, and a distance from the defect is from the nearest of that site and its H. r²SCAN and LAK are meta-GGAs, and HSE06 is a screened hybrid. A hyperfine coupling, as ESR or ENDOR sees it, is between the cell's one unpaired electron and a nucleus, with the atoms at rest, scalar relativity and no spin–orbit coupling. It has an isotropic (Fermi contact) part and a dipolar one, and its principal values include both. The core's polarisation is included for O, and left out for the metals. The nuclear g-factors are 5.586 for ¹H, −0.758 for ¹⁷O, 1.231 for ¹¹⁵In, 1.344 for ⁶⁹Ga and 0.350 for ⁶⁷Zn, from PySCF's table. An atom's spin is that within its own sphere, so the atoms' spins add up to less than one, and H's small sphere holds only about 37% of a neutral H atom's. The spread is the share of the atoms over which the spin lies, by the participation ratio of their spins' sizes. The pattern's standard deviation is that in field of all the ESR lines together, resolved splittings included, from the couplings of all the cell's In, Ga and H, taken as those isotopes, over all directions, at a g of 2 and in a much greater field. It isn't one line's width, and where one nucleus gives most of it, ESR may see separate lines. In, Ga and Zn count as bonded to O within 2.65, 2.35 and 2.5 Å, and to H within 2.45, 2.2 and 2.25, and H to O within 1.3.", "film's_making": "The film is modelled by 8 cubic, periodic and stoichiometric cells of 168 atoms, with no surface and no hydrogen of their own. A learned potential cooled each from a melt, at 10 K/ps from 1,900 to 700 K, in a swollen box that it then released, which left it less dense, with wider voids. r²SCAN relaxed the cells to zero pressure, though a cube keeps a shear stress of about 1 GPa, and aged them: it put a vacancy (neutral, and +2) or a proton at each O, or a hydride beside each metal atom, relaxed, undid that and relaxed again, and kept any form that was over 0.04 eV lower with no O–O or metal–metal bond. A wider search can still find lower ones. A sputtered or ALD film isn't made so, and its structure may differ.", "known_errors": "Such a form is almost never the stable one, and many sites have none. Of about 2,100, 99% lay over the mean of the two neighbouring charges in HSE06, and a neutral H atom by 1.7 to 3.2 eV. In eight small radicals in r²SCAN, each element's largest principal values were on average within 3% of those of PySCF with all electrons. In another, whose spin lies in a p orbital of O, r²SCAN's isotropic part there was 50% too large, and HSE06's 4%. At a Zn with spin in its d shell, the core's term that is left out can exceed the isotropic coupling. In six defects' cells in r²SCAN, four k-points moved the largest isotropic coupling by at most 3%, though in three the gap closed, so a larger cell, which wasn't tried, might not hold the electron so. LAK's and HSE06's values are at r²SCAN's structure, and would differ at their own. No second code has repeated a film.", "lab_check": "Against the largest principal values at ten nuclei, of interstitial Zn in ZnSe, H in CaF₂, muonium in MgO and the radicals ZnH, GaO and InO, HSE06's median miss was 5%, with eight within 30%, which passes our bars of 15% and three quarters. r²SCAN's was 5%, and LAK's 6%. But the only Ga and In among them, in GaO and InO, were 46 and 68% too small in HSE06, 30 and 44% in r²SCAN, and 10 and 12% in LAK. We found no measured coupling of a vacancy, or in a film.", "series": "Hyperfine couplings: oxygen vacancies in amorphous InGaZnO₄ of low density (5.24 g/cm³)", "cell": {"name": "cell 8, site 141", "atoms_with_no_defect": "In24 Ga24 Zn24 O96", "side_Å": 13.34, "film's_density_g/cm³": 5.24}, "charge": "+1", "metals_about_the_vacant_site_in_the_perfect_film": "Ga2Zn", "atoms_within_4_Å_of_the_defect_or_described_below,_by_their_numbers_in_this_cell,_xyz_in_Å": "the vacant site: 0.00 0.00 0.00; Ga 46: -1.48 0.15 -0.93; Ga 33: 1.60 0.66 -0.31; Zn 63: 0.29 -1.39 1.62; O 95: 1.84 -1.17 0.54; O 72: -2.58 -0.34 0.41; O 105: 0.98 2.33 -0.94; O 114: -1.19 -0.73 -2.50; O 94: 2.52 0.01 -1.76; O 91: -1.85 1.84 -1.71; Ga 38: -0.71 2.99 -0.83; O 149: -0.56 -0.60 3.08; O 127: 2.81 1.61 0.70; O 87: -1.20 2.95 0.96; In 23: 2.18 -2.02 -1.60; O 160: -0.70 -3.06 1.37; Zn 52: -2.64 -2.28 0.79; O 85: 0.57 -3.49 -1.51; O 81: 2.19 0.00 3.30; In 22: 3.52 -1.11 2.08; In 8: 2.59 3.67 -0.34", "about_this_form": ["A wider search in r²SCAN has since found a lower form at this site and charge."], "electrons": "one more than O²⁻, OH⁻, H⁻ and H₂ need", "spin's_spread": {"r²SCAN": 0.059, "LAK": 0.059, "HSE06": 0.051}, "atom_with_the_most_spin_in_its_sphere": {"r²SCAN": "Ga 46", "LAK": "Ga 46", "HSE06": "Ga 46"}, "nuclei,_which_are_any_H_and_the_atoms_with_the_most_spin_or_contact_density": [{"nucleus": "⁶⁹Ga of atom 46", "neighbours": "O at 1.80, 1.82 and 1.90 Å; nearest metal Ga at 2.95 Å", "from_the_defect_Å": 1.76, "in_the_perfect_film": "O at 1.80, 1.83, 1.84 and 1.92 Å; nearest metal Ga at 3.02 Å", "moved_from_there_Å": 0.1, "spin_in_s,_p_and_d": {"r²SCAN": "0.045 0.065 0.015", "LAK": "0.044 0.063 0.015", "HSE06": "0.046 0.069 0.016"}, "isotropic_coupling_MHz": {"r²SCAN": 850, "LAK": 842, "HSE06": 850}, "principal_values_MHz": {"r²SCAN": [800, 807, 944], "LAK": [789, 794, 943], "HSE06": [798, 803, 947]}}, {"nucleus": "⁶⁹Ga of atom 33", "neighbours": "O at 1.84, 1.85, 1.89 and 2.03 Å; nearest metal In at 3.02 Å", "from_the_defect_Å": 1.76, "in_the_perfect_film": "O at 1.81, 1.82, 1.84 and 1.86 Å; nearest metal In at 3.10 Å", "moved_from_there_Å": 0.25, "spin_in_s,_p_and_d": {"r²SCAN": "0.028 0.038 0.011", "LAK": "0.027 0.036 0.011", "HSE06": "0.028 0.039 0.012"}, "isotropic_coupling_MHz": {"r²SCAN": 534, "LAK": 522, "HSE06": 526}, "principal_values_MHz": {"r²SCAN": [505, 508, 589], "LAK": [490, 492, 582], "HSE06": [497, 499, 583]}}, {"nucleus": "¹⁷O of atom 105", "neighbours_(and_how_many_O_each_metal_has)": "Ga at 1.81 Å (4 O), Ga at 1.89 Å (4 O), In at 2.18 Å (6 O)", "from_the_defect_Å": 2.69, "in_the_perfect_film": "Ga at 1.81 Å (4 O), Ga at 1.86 Å (4 O), In at 2.15 Å (6 O)", "moved_from_there_Å": 0.27, "spin_in_s,_p_and_d": {"r²SCAN": "0.006 0.059 0.000", "LAK": "0.006 0.062 0.000", "HSE06": "0.006 0.057 0.000"}, "isotropic_coupling_MHz": {"r²SCAN": -51.7, "LAK": -54.2, "HSE06": -51.5}, "principal_values_MHz": {"r²SCAN": [-39.9, -40.0, -75.1], "LAK": [-42.3, -42.8, -77.5], "HSE06": [-39.8, -40.0, -74.9]}}, {"nucleus": "¹⁷O of atom 72", "neighbours_(and_how_many_O_each_metal_has)": "Ga at 1.80 Å (3 O), Zn at 1.97 Å (4 O), Zn at 2.00 Å (4 O)", "from_the_defect_Å": 2.63, "in_the_perfect_film": "Ga at 1.80 Å (4 O), Zn at 1.93 Å (4 O), Zn at 1.94 Å (4 O)", "moved_from_there_Å": 0.24, "spin_in_s,_p_and_d": {"r²SCAN": "0.005 0.056 0.000", "LAK": "0.006 0.060 0.000", "HSE06": "0.006 0.053 0.000"}, "isotropic_coupling_MHz": {"r²SCAN": -48.5, "LAK": -49.4, "HSE06": -47.1}, "principal_values_MHz": {"r²SCAN": [-36.9, -37.3, -71.1], "LAK": [-37.9, -38.3, -71.9], "HSE06": [-35.8, -36.3, -69.2]}}, {"nucleus": "¹¹⁵In of atom 22", "neighbours": "O at 2.08, 2.12, 2.12, 2.16 and 2.28 Å; nearest metal In at 3.15 Å", "from_the_defect_Å": 4.24, "in_the_perfect_film": "O at 2.08, 2.08, 2.13, 2.14 and 2.20 Å; nearest metal In at 3.20 Å", "moved_from_there_Å": 0.13, "spin_in_s,_p_and_d": {"r²SCAN": "0.003 0.003 0.001", "LAK": "0.003 0.003 0.001", "HSE06": "0.003 0.003 0.001"}, "isotropic_coupling_MHz": {"r²SCAN": 97, "LAK": 77, "HSE06": 87}, "principal_values_MHz": {"r²SCAN": [93, 94, 105], "LAK": [73, 73, 84], "HSE06": [83, 83, 94]}}, {"nucleus": "¹¹⁵In of atom 8", "neighbours": "O at 2.05, 2.17, 2.18, 2.20, 2.32 and 2.60 Å; nearest metal Zn at 3.13 Å", "from_the_defect_Å": 4.5, "in_the_perfect_film": "O at 2.05, 2.16, 2.16, 2.21, 2.34 and 2.61 Å; nearest metal Ga at 3.10 Å", "moved_from_there_Å": 0.1, "spin_in_s,_p_and_d": {"r²SCAN": "0.003 0.001 0.001", "LAK": "0.003 0.001 0.001", "HSE06": "0.003 0.001 0.001"}, "isotropic_coupling_MHz": {"r²SCAN": 97, "LAK": 77, "HSE06": 84}, "principal_values_MHz": {"r²SCAN": [94, 94, 101], "LAK": [75, 75, 82], "HSE06": [81, 81, 88]}}], "ESR_pattern's_standard_deviation_mT": {"whole": {"r²SCAN": 43.7, "LAK": 41.9, "HSE06": 42.7}, "without_the_nucleus_that_adds_most": {"r²SCAN": 27.4, "LAK": 24.8, "HSE06": 25.8}}, "run_times": ["r²SCAN single point with spin, and hyperfine couplings, in VASP (167 atoms): 2,964 s on 16 vCPUs (AMD EPYC).", "LAK single point with spin, and hyperfine couplings, in VASP (167 atoms): 1,789 s on 16 vCPUs (AMD EPYC).", "HSE06 single point with spin, and hyperfine couplings, in VASP (167 atoms): 4,681 s on 32 vCPUs (AMD EPYC)."]}